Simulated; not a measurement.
{"formula": "KLi2SbCl6", "space_group": "R-3", "property": "electric field gradients and quadrupole couplings", "method": {"name": "r²SCAN+rVV10", "program": "dft", "known_error": "In our tests on 74 crystals, 83 quadrupole couplings of various elements lay typically 10% from the measured ones, and within 25% four times in five, though small ones can be far off."}, "notes": ["The gradients are for atoms at rest. Vzz is the tensor's principal value of largest size. A coupling is the size of eQVzz/h, for the isotope's tabulated quadrupole moment Q (Stone, IAEA, INDC(NDS)-0833, 2021).", "Spin–orbit coupling is left out, which can move the gradients at and beside Sb. In our tests it moved some heavy elements' by next to nothing, and Bi's in Bi₂Se₃ by over half.", "The remaining notes are on the crystal's structure and ground state.", "The gap of a halide in r²SCAN+rVV10 is typically 25 to 35% too narrow, by our tests.", "With spin–orbit coupling a gap in r²SCAN+rVV10 is usually too narrow, so it needn't be nearer the real one than the gap without."], "values": {"sites": {"K": {"Vzz_1e21_V_per_m2": -1.51, "asymmetry": 0.0, "isotope": "39K", "quadrupole_coupling_size_MHz": 2.21, "highest_NQR_line_MHz": 1.1}, "Li": {"Vzz_1e21_V_per_m2": 0.0}, "Sb": {"Vzz_1e21_V_per_m2": 0.97, "asymmetry": 0.0, "isotope": "121Sb", "quadrupole_coupling_size_MHz": 12.8, "highest_NQR_line_MHz": 3.84}, "Cl": {"Vzz_1e21_V_per_m2": 8.83, "asymmetry": 0.12, "Vzz_axis": "towards a neighbouring Sb", "isotope": "35Cl", "quadrupole_coupling_size_MHz": 17.4, "highest_NQR_line_MHz": 8.74}}}, "structure": {"cell": {"a": 6.508, "c": 22.186}, "sites": [["K", "3a", 0, 0, 0], ["Li", "6c", 0, 0, 0.1718], ["Sb", "3b", 0, 0, 0.5], ["Cl", "18f", -0.0007, 0.3425, 0.565]], "relaxed_in": "r²SCAN+rVV10", "starting_structure": "a calculated one from the Alexandria database"}, "ground_state": {"method": "r²SCAN+rVV10", "program": "dft", "energy_above_hull_meV_per_atom": 41, "magnetic_order": "none"}, "notes_on_the_results": {"notes": ["Among the atoms of Cl, Vzz lies along 3 different directions.", "By Löwdin's projections, Cl's p orbital along the axis of Vzz holds 1.73 electrons, and the two across it 1.93 each on average. These counts move charge from anions to cations, so they compare only between sites with like neighbours, and to about 0.03 electron. In our tests such counts followed large changes of a gradient, but not always those of about 10%.", "At Li, Vzz is under 0.005 in size, and is counted as zero."]}, "run_times": {"this_property": ["r²SCAN+rVV10 single point with electric field gradients (10 atoms, 196 k-points): 25 s on 4 vCPUs (Intel Xeon).", "r²SCAN+rVV10 single point (10 atoms, 196 k-points): 27 s on 4 vCPUs (Intel Xeon).", "Together these used 3.5 vCPU-minutes."]}}